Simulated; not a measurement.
{"formula": "ZnTiF6", "space_group": "R-3", "property": "point defect", "of": {"defect": "Ti on Zn's site"}, "method": {"name": "r²SCAN supercell at one k-point, searched from several starting structures in PBEsol, corrected for its size, and set against HSE06's band edges", "program": "VASP 6.6.1, with our DFT code for the band edges and the permittivity, and pydefect 0.10.1 for the correction"}, "notes": ["Charges from +2 to −2 were calculated, in a supercell of 64 atoms whose images lie 10.3 Å apart. There, at one mean-value k-point, away from Γ, VASP relaxed 18 defect structures with PBEsol, and then, with r²SCAN, the best at each charge that the defect held. A relaxation stops, often at its first step in the second functional, once it is predicted to gain under 4 meV more in the first or 8 meV in the second, and that gain is counted. One that runs out of steps may have up to 50 meV left. The size correction (after Kumagai and Oba) uses a static permittivity of 8.3 to 9.2 by axis.", "Each charge's spin was chosen at a k-point that splits degenerate levels, and in PBEsol unless another came close there, so a higher one may be the true one. Only the nearest neighbours are listed, so longer bonds may be left out.", "The remaining notes are on the crystal's structure and ground state.", "The gap of a halide in r²SCAN is typically 25 to 35% too narrow, by our tests."], "caution": "Some of these results are doubtful; see the notes after them.", "values": {"stable_charges": null, "transition_levels": null, "formation_energy_with_fermi_level_at_valence_band_top_eV": null, "formation_energy_with_fermi_level_in_mid_gap_eV": null}, "structure": {"cell": {"a": 5.147, "c": 13.513}, "sites": [["Zn", "3a", 0, 0, 0], ["Ti", "3b", 0, 0, 0.5], ["F", "18f", 0.0135, 0.4004, 0.2468]], "relaxed_in": "r²SCAN", "starting_structure": "a calculated one from the Materials Project"}, "ground_state": {"method": "r²SCAN", "program": "our DFT code", "energy_above_hull_meV_per_atom": 0, "magnetic_order": "none"}, "notes_on_the_results": {"notes": ["The band edges are HSE06's, by our DFT code, 6.5 eV apart. Aligned by the mean electrostatic potential, HSE06's valence-band top lies 1.31 eV below r²SCAN's, and its conduction-band bottom 0.67 eV above r²SCAN's, whose gap is 4.56 eV with the supercell's settings. Unless it is said below, a deep level stays put while those edges move, so its depth changes by that edge's shift.", "The defect's levels aren't settled, since at a charge of −2 a run didn't finish or didn't settle.", "The study goes on without counting those runs of the defect, so none of the numbers below is settled. As the Fermi level rises through the gap, the defect's charge goes from +2 to +1, then 0, then −1. (+2/+1) lies 4.48 eV above the valence-band top and 2.06 eV below the conduction-band bottom. (+1/0) lies 5.42 eV above the valence-band top and 1.12 eV below the conduction-band bottom. (0/−1) lies 5.91 eV above the valence-band top and 0.63 eV below the conduction-band bottom.", "At a charge of +2, it has 6 F at 1.88 Å, where Zn had 6 F at 2.01 Å. At a charge of +1, with one unpaired electron and 79% of the atoms' spin on one Ti, it has 6 F at 1.93 to 1.97 Å, where Zn had 6 F at 2.01 Å. At a charge of 0, with two unpaired electrons and 45% of the atoms' spin on one Ti, it has 6 F at 1.95 to 1.98 Å, where Zn had 6 F at 2.01 Å. At a charge of −1, with three unpaired electrons and 31% of the atoms' spin on one Ti, it has 6 F at 1.96 Å, where Zn had 6 F at 2.01 Å.", "Formation energy, not settled: −3.25 eV with the Fermi level in mid-gap (−9.79 eV at the valence-band top and −0.52 eV at the conduction-band bottom), under the conditions of growth that favour the defect most, with chemical potentials, counted from the elements at 0 K, of −2.92 eV for Ti and 0.00 eV for Zn, in equilibrium with solid TiF₃ from the Materials Project. Under the conditions that favour it least, it costs 5.63 eV more. Where the energy is below zero, the defect would form until it had moved the Fermi level.", "At a charge of +1 the defect can capture a hole from the valence-band top, which frees 4.48 eV. Its luminescence isn't settled, since its levels aren't, so these numbers are only for information. The atoms then move, by 1.3 amu^½ Å in mass-weighted distance, and give 1.37 eV to phonons, so the emission peaks at 3.12 eV. Of that relaxation, 0.69 eV is the correction for the cell's size, mostly for the ions' polarisation beyond it. The motion and its forces are only those within the cell. By the forces that set off that motion, the phonons' mean energy is 77 meV, and so the Huang–Rhys factor is 18. That makes the band 0.76 eV wide at half its height in the cold, and 0.80 eV at 300 K. The two states' parabolas cross 1.8 eV up, which is the classical barrier to capture without light. Any error in HSE06's gap passes into these energies.", "At a charge of −2 at least one starting structure didn't settle, or rearranged the whole cell, and is left out. Where Ti has a partly filled d or f shell, its levels are less sure, since r²SCAN misplaces such a shell.", "The remaining notes are on the crystal's structure and ground state.", "An estimate puts this formula's other structure higher. It rests on a stored DFT result in ABINIT's r²SCAN, shifted by a fit to the scale of our DFT code's r²SCAN. Only the shift depends on a structure that a learned potential relaxed."], "on_the_method": {"known_error": "This sort of defect wasn't checked systematically, but donors' levels deeper than 0.1 eV were 0.4 eV from measured ones on average, and anion vacancies' 0.6 eV; formation energies were 0.5 eV off for Schottky and Frenkel pairs, nearly all in halides, and a like calculation of neutral oxygen vacancies was 0.8 eV off."}}, "run_times": {"this_property": ["Our DFT code, r²SCAN single point (8 atoms, 98 k-points): 4 s on 4 vCPUs (AMD EPYC).", "Our DFT code, HSE06 single point (8 atoms, 4×4×4 k-mesh): 8 s on 16 vCPUs (AMD EPYC).", "Our DFT code, r²SCAN single point with band energies (8 atoms, 6×6×6 k-mesh, bands at 4 k-points): 6 s on 4 vCPUs (Intel Xeon).", "Our DFT code, r²SCAN DFPT Γ-point phonons, permittivity and Born charges with their ground state (8 atoms, 98 k-points, further k-points of its own for the field's response): 15 s on 16 vCPUs (AMD EPYC).", "pydefect, finite-size charge corrections, 16 runs: 2 to 3 s each on 4 vCPUs, summing to 38 s.", "Its runs, timed or not, include those on the perfect crystal, and any on an element, but not those behind its hull of competing phases."]}}